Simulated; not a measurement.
{"formula": "LiNdTi2O6", "space_group": "Pmc2_1", "property": "electronic permittivity and Born charges", "method": {"name": "HSE06 perturbation theory, with the ions held, on the structure from r²SCAN", "program": "our DFT code", "known_error": "In our tests of HSE06 on 19 crystals without moments, the electronic permittivity was typically 2% from the measured one, and at worst 35% too low, but no tested crystal had 4f in the core."}, "notes": ["The indices and the reflectance, at normal incidence, hold well below the gap and above the vibrations, and the polarisability is by Clausius and Mossotti's relation. A single permittivity is a mean over directions, and the single index and the reflectance follow from the mean electronic permittivity. The principal indices are listed lowest first, and the birefringence is their spread.", "Tensors have x along a and y in the plane of a and b, and a Born tensor is that of the atom at its site's listed position, with a row for each direction of the field. An element's sites are numbered in the structure's order.", "The structure's stability wasn't tested in HSE06.", "The remaining notes are on the crystal's structure and ground state.", "Nd is calculated as trivalent, with its 4f electrons held in the core, so their moment and levels are left out. Its PAW file is pslibrary's, regenerated with an added f projector that was set by agreement with VASP.", "The gap in r²SCAN is usually too narrow, but the 4f levels that are left out, above all Pr's and Tb's, can really lie inside a wide gap, and make the real one narrower still."], "caution": "Some of these results are doubtful; see the notes after them.", "structure": {"cell": {"a": 7.62, "b": 5.329, "c": 5.54}, "sites": [["Li", "2a", 0, 0.2106, 0], ["Nd", "2b", 0.5, 0.2354, 0.0782], ["Ti", "4c", 0.2332, 0.2619, 0.6006], ["O", "2a", 0, 0.1521, 0.6319], ["O", "2b", 0.5, 0.3257, 0.647], ["O", "4c", 0.2135, 0.4439, 0.9342], ["O", "4c", 0.2976, 0.0398, 0.3548]], "relaxed_in": "r²SCAN", "starting_structure": "a calculated one from the Materials Project"}, "values": {"electronic_permittivity": 4.74, "refractive_index": 2.18, "principal_refractive_indices": [2.128, 2.183, 2.216], "birefringence": 0.088, "reflectance_below_the_gap": 0.137, "electronic_polarisability_Å3_per_formula_unit": 14.9, "electronic_permittivity_tensor": [[4.77, 0, 0], [0, 4.91, 0], [0, 0, 4.53]], "born_charges_e": [{"site": "Li", "mean": 1.17, "tensor": [[1.2, 0, 0], [0, 1.27, -0.18], [0, 0.01, 1.04]]}, {"site": "Nd", "mean": 3.91, "tensor": [[3.51, 0, 0], [0, 4.25, -0.05], [0, -0.35, 3.98]]}, {"site": "Ti", "mean": 5.69, "tensor": [[5.98, 0.78, -0.63], [-0.48, 5.93, 0.6], [-0.14, -0.25, 5.15]]}, {"site": "O1", "mean": -2.85, "tensor": [[-5.68, 0, 0], [0, -1.52, -0.05], [0, 0.07, -1.35]]}, {"site": "O2", "mean": -2.79, "tensor": [[-3.71, 0, 0], [0, -2.43, 0.09], [0, 0.23, -2.24]]}, {"site": "O3", "mean": -2.61, "tensor": [[-1.64, 0.15, 0.02], [0.1, -3.39, -1.46], [-0.15, -1.45, -2.8]]}, {"site": "O4", "mean": -2.8, "tensor": [[-2.01, 0.31, 0.5], [0.39, -3.32, -1.3], [0.39, -1.02, -3.06]]}]}, "ground_state": {"method": "r²SCAN", "program": "our DFT code", "energy_above_hull_meV_per_atom": 13, "magnetic_order_without_4f_moments": "none"}, "notes_on_the_results": {"notes": ["The field's k-mesh was a little too coarse. So HSE06's response is corrected by two thirds of the change that r²SCAN shows from that mesh to a converged one, since HSE06's electronic permittivity changed by about that share in our tests. Uncorrected, the mean electronic permittivity is 4.71."]}, "run_times": {"this_property": ["Our DFT code, HSE06 single point (20 atoms, 18 k-points): 51 s on 16 vCPUs (AMD EPYC).", "Our DFT code, HSE06 DFPT permittivity and Born charges with their ground state (20 atoms, 18 k-points): 6.8 min on 16 vCPUs (AMD EPYC).", "Our DFT code, r²SCAN DFPT permittivity and Born charges with their ground state, 2 runs (20 atoms): 47 s (18 k-points) and 2.0 min (36 k-points, 144-point k-mesh for the field's response in a reduced basis) on 16 vCPUs (AMD EPYC).", "Together these used 2.8 vCPU-hours."]}}